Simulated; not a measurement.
{"material": "amorphous La₇₁Zr₂₉ oxynitride with 31% N", "family": "amorphous high-κ oxides", "design": {"base": "La", "second": "Zr", "second_percent": 29, "third": null, "third_percent": 0, "fourth": null, "fourth_percent": 0, "nitrogen": 31}, "nominal_atomic_percent": {"La": 29.29, "N": 18.21, "O": 40.54, "Zr": 11.96}, "method": "One cell of this glass, which learned potentials quenched from the melt and DFT then relaxed. One cell's values scatter about the glass's. Springs kept the hot anions from pairing. So fast a quench leaves more disorder than a real glass has, and the composition may really crystallise or unmix. VASP then calculated the cells in r²SCAN+rVV10 at one k-point, without spin. A cell counts as relaxed if no force is over 0.15 eV/Å. A learned potential proposes how the ions follow a strain or a field, and directions in which it slides are pinned. That can leave one cell's modulus a fifth too high. The moduli are Voigt's averages, an upper bound. Neighbours are counted within 1.32 times the cation's usual distance to its three nearest anions, and their means are over the cations. The mean bond length averages each kind of bond's median. The formation energy is from the elements' crystals and molecules, whose runs had their own cutoff and k-meshes, with no correction. The electrons' responses are plain r²SCAN's. The spectrum is of independent electrons on a finer mesh, with the empty bands raised by HSE06's shift. Tauc's line is fitted where α is 30,000 to 200,000 per cm, and no gap is given where it ends well below the cells' lowest transitions. The index is at 633 nm, from ε∞ in a finite field, with that spectrum's dispersion.", "check_against_measurements": {"summary": "Against measurements on dense films and bulk glasses of oxides and oxynitrides, this method's mean error, and its root-mean-square error in a change, were: density 1% low and 5% (45 cases); Young's modulus 18% low and 21% (29 cases); index 1% high and 3% (34 cases); dielectric constant κ 3% low and 37% (76 cases); Tauc gap 13% low and 23% (31 cases, and 1 with no value). Over amorphous materials of all sorts, they were 1% high and 2% for 50 bond lengths, and 1% high and 13% for 53 coordination numbers. No formation energy or thermal conductivity was compared.", "properties": {"density": {"bar": "met", "least_change_taken_as_resolved": "12%"}, "Young's modulus": {"bar": "missed, with an error in a change of 21% (23% among films), against a bar of 11% and 64% for predicting no change", "least_change_taken_as_resolved": "26%"}, "refractive index": {"bar": "missed, with an error in a change of 4.1% among films, against a bar of 3.5% and 19% for predicting no change", "least_change_taken_as_resolved": "7%"}, "dielectric constant κ": {"bar": "missed, with an error in a change of 37% (45% among films), against a bar of 15% and 90% for predicting no change", "least_change_taken_as_resolved": "57%"}, "Tauc gap": {"bar": "missed, with an error in a change of 23%, against a bar of 9% and 39% for predicting no change", "least_change_taken_as_resolved": "26%"}, "mean bond length": {"bar": "missed, with an error in a change of 2.7% among films, against a bar of 2% and 22% for predicting no change", "least_change_taken_as_resolved": "4%"}, "mean coordination number": {"bar": "missed, with an error in a change of 13% (15% among films), against a bar of 10% and 69% for predicting no change", "least_change_taken_as_resolved": "17%"}}}, "known_limit": "In the comparison with measurements, five of nine films with much La or Zr had a calculated κ of 1.6 to 1.8 times the measured one, though two of LaLuO₃ had a third too little. So a rise in κ that comes from adding either may not be real.", "atoms_in_the_cell": {"La": 28, "N": 18, "O": 39, "Zr": 12}, "density_g_per_cm3": 6.072, "youngs_modulus_gpa": 84.518, "mean_coordination": 5.975, "mean_bond_length_angstrom": 2.399, "formation_energy_ev_per_atom": -2.959, "static_dielectric_constant": 30.27, "refractive_index": 2.344, "tauc_gap_ev": 3.259, "bulk_modulus_gpa": 86.452, "shear_modulus_gpa": 31.606, "electronic_dielectric_constant": 5.158, "hse06_gap_between_levels_at_gamma_ev": 3.036, "failures": [], "structure_from_the_learned_potential": {"cubic_cell_side_angstrom": 11.724, "positions_angstrom": {"La": [[5.137, 11.66, 6.898], [8.167, 8.196, 10.186], [10.683, 3.175, 6.193], [8.097, 8.874, 2.417], [2.406, 9.234, 6.473], [3.028, 5.758, 7.054], [8.823, 5.446, 4.1], [2.035, 7.81, 10.318], [5.725, 3.435, 6.057], [11.143, 11.439, 7.113], [3.266, 11.011, 0.692], [7.256, 5.305, 1.033], [0.343, 11.427, 3.47], [2.743, 8.284, 2.837], [1.773, 4.601, 4.289], [11.663, 5.332, 1.717], [8.661, 1.678, 9.082], [1.423, 3.675, 9.295], [8.155, 5.372, 7.688], [10.341, 5.298, 10.412], [10.982, 11.393, 11.368], [6.853, 0.767, 0.879], [8.194, 0.693, 4.474], [4.905, 2.285, 9.713], [5.523, 5.551, 9.856], [8.398, 9.128, 6.318], [4.144, 4.044, 1.277], [11.273, 8.03, 4.467]], "N": [[3.768, 10.989, 3.304], [6.472, 5.263, 3.418], [3.227, 8.679, 0.487], [6.713, 0.702, 10.043], [0.603, 9.955, 1.527], [5.826, 1.28, 4.889], [5.496, 6.136, 6.635], [5.683, 10.34, 0.315], [11.488, 1.295, 1.708], [3.988, 11.568, 9.789], [4.113, 2.244, 7.422], [3.107, 2.626, 4.607], [2.615, 11.5, 6.982], [4.79, 9.111, 5.83], [5.633, 8.139, 10.004], [11.655, 3.409, 11.412], [0.155, 6.903, 11.631], [10.04, 7.415, 2.51]], "O": [[1.871, 3.822, 1.974], [1.469, 0.521, 11.115], [10.163, 11.599, 9.179], [7.517, 7.645, 7.852], [0.792, 6.008, 8.831], [1.313, 9.776, 9.136], [3.59, 6.268, 4.325], [9.55, 9.453, 0.155], [9.451, 4.507, 1.239], [0.29, 1.27, 5.507], [11.065, 4.362, 4.072], [4.712, 1.709, 1.66], [9.346, 1.161, 6.74], [4.89, 6.097, 0.373], [3.477, 4.861, 9.163], [8.294, 3.92, 5.776], [7.7, 7.702, 4.599], [7.955, 5.805, 10.344], [7.048, 10.66, 5.442], [10.009, 6.313, 6.183], [1.366, 3.843, 6.679], [6.639, 3.633, 8.396], [1.018, 1.548, 8.336], [9.151, 1.366, 11.502], [3.446, 7.764, 8.128], [9.915, 7.112, 9.0], [5.955, 3.686, 11.516], [1.345, 9.444, 4.429], [10.012, 3.89, 8.474], [10.04, 10.46, 4.449], [2.959, 2.957, 11.208], [1.085, 6.752, 3.107], [10.931, 8.981, 6.874], [1.171, 7.024, 6.175], [7.086, 10.983, 2.816], [7.3, 7.622, 0.698], [5.4, 8.356, 2.944], [8.374, 1.943, 2.453], [6.429, 10.034, 8.071]], "Zr": [[5.464, 8.113, 7.637], [5.491, 10.105, 4.034], [11.08, 8.42, 1.018], [1.275, 2.316, 0.606], [11.294, 7.066, 7.529], [4.268, 1.274, 3.607], [2.308, 1.871, 6.443], [5.593, 6.75, 4.518], [5.255, 8.247, 0.317], [5.736, 10.616, 9.986], [9.885, 2.455, 1.244], [2.117, 11.622, 9.06]]}}, "structure_relaxed_by_dft": {"cubic_cell_side_angstrom": 11.702, "positions_angstrom": {"La": [[5.15, 11.664, 6.893], [8.152, 8.172, 10.176], [10.668, 3.186, 6.184], [8.085, 8.873, 2.38], [2.404, 9.221, 6.487], [3.022, 5.719, 7.038], [8.812, 5.429, 4.065], [2.1, 7.737, 10.283], [5.794, 3.451, 6.004], [11.076, 11.404, 7.075], [3.264, 11.022, 0.676], [7.242, 5.27, 1.028], [0.401, 11.464, 3.519], [2.711, 8.306, 2.838], [1.759, 4.583, 4.27], [11.651, 5.348, 1.703], [8.634, 1.704, 9.052], [1.413, 3.659, 9.3], [8.16, 5.357, 7.68], [10.327, 5.29, 10.403], [10.926, 11.397, 11.356], [6.829, 0.829, 0.864], [8.214, 0.692, 4.463], [4.884, 2.3, 9.673], [5.512, 5.541, 9.845], [8.359, 9.096, 6.326], [4.133, 4.037, 1.289], [11.239, 8.046, 4.469]], "N": [[3.751, 10.955, 3.318], [6.449, 5.217, 3.415], [3.214, 8.679, 0.5], [6.689, 0.713, 9.989], [0.605, 9.938, 1.606], [5.81, 1.265, 4.875], [5.494, 6.105, 6.599], [5.681, 10.333, 0.306], [11.471, 1.304, 1.719], [3.977, 11.567, 9.774], [4.12, 2.298, 7.375], [2.991, 2.534, 4.527], [2.654, 11.489, 6.977], [4.79, 9.058, 5.81], [5.589, 8.105, 9.985], [11.615, 3.393, 11.434], [0.181, 6.903, 11.604], [10.023, 7.408, 2.488]], "O": [[1.868, 3.851, 1.947], [1.448, 0.499, 11.081], [10.17, 11.602, 9.169], [7.491, 7.593, 7.868], [0.775, 5.962, 8.817], [1.364, 9.707, 9.073], [3.601, 6.184, 4.27], [9.533, 9.441, 0.164], [9.432, 4.53, 1.214], [0.27, 1.277, 5.527], [11.026, 4.34, 4.037], [4.629, 1.659, 1.612], [9.289, 1.169, 6.726], [4.853, 6.08, 0.365], [3.463, 4.874, 9.153], [8.292, 3.9, 5.737], [7.693, 7.684, 4.593], [7.945, 5.784, 10.345], [7.044, 10.638, 5.429], [10.012, 6.255, 6.19], [1.37, 3.827, 6.651], [6.67, 3.6, 8.366], [1.041, 1.553, 8.317], [9.112, 1.393, 11.496], [3.452, 7.713, 8.102], [9.885, 7.093, 8.988], [5.967, 3.63, 11.531], [1.312, 9.46, 4.465], [9.996, 3.872, 8.47], [10.036, 10.507, 4.538], [2.934, 2.965, 11.167], [1.08, 6.753, 3.128], [10.867, 8.961, 6.883], [1.173, 7.026, 6.178], [7.09, 10.98, 2.798], [7.265, 7.597, 0.697], [5.39, 8.343, 2.934], [8.346, 1.991, 2.45], [6.432, 9.978, 8.054]], "Zr": [[5.448, 8.073, 7.613], [5.492, 10.09, 4.024], [11.093, 8.423, 1.019], [1.281, 2.308, 0.621], [11.279, 7.055, 7.53], [4.26, 1.257, 3.586], [2.315, 1.87, 6.435], [5.571, 6.713, 4.478], [5.231, 8.241, 0.323], [5.734, 10.608, 9.964], [9.877, 2.481, 1.25], [2.104, 11.579, 9.046]]}}, "run_times": ["melt and quench on the learned potential PET-MAD-S 1.6 (with VASP's single points, to correct its pressure), 6 runs (97 to 104 atoms): 4,704 to 13,498 s each on 4 vCPUs (AMD EPYC, Intel Xeon).", "r²SCAN+rVV10 relaxation in VASP, 6 runs (97 to 104 atoms): 1,159 to 6,214 s each on 16 vCPUs (AMD EPYC, Intel Xeon).", "r²SCAN response to a field in VASP, 4 runs (97 to 104 atoms): 4,698 to 8,939 s each on 16 vCPUs (AMD EPYC).", "r²SCAN+rVV10 force constants in VASP, 4 runs (97 to 104 atoms): 1,367 to 3,617 s each on 16 vCPUs (AMD EPYC, Intel Xeon).", "r²SCAN+rVV10 elastic constants in VASP, 5 runs (97 to 104 atoms): 1,809 to 4,937 s each on 16 vCPUs (AMD EPYC, Intel Xeon).", "HSE06 levels in VASP, 4 runs (97 to 104 atoms): 457 to 1,653 s each on 16 vCPUs (AMD EPYC, Intel Xeon).", "r²SCAN optical spectrum in VASP, 4 runs (97 to 104 atoms): 1,153 to 3,644 s each on 16 vCPUs (AMD EPYC, Intel Xeon).", "r²SCAN+rVV10 elastic constants in VASP, with no result: 3,368 s on 16 vCPUs (AMD EPYC)."]}